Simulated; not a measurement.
{"formula": "TaNiAu", "space_group": "C2/m", "property": "Bader charges", "method": {"name": "r²SCAN, with Bader's analysis of the density", "program": "our DFT code", "known_error": "In our tests on over 100 crystals, our DFT code's and VASP's mean charges of an element differed by 0.01 e in the median, and by about 0.3 e at most, in perchlorates, where our DFT code's match a calculation with all the electrons."}, "notes": ["A Bader charge is not an oxidation state: in a salt it's usually smaller, and in an alloy it also counts how the atoms share the space.", "Our own script averages the atoms' charges, and gives any maximum of the density on a bond between two like atoms of a non-metal or metalloid to those atoms.", "Electrons between the atoms, as in an electride, count as an atom's unless the density has a maximum there.", "The values leave out spin–orbit coupling."], "structure": {"cell": {"a": 9.047, "b": 2.993, "c": 7.318, "beta": 114.38}, "sites": [["Ta", "4i", 0.0047, 0, 0.2799], ["Ni", "4i", 0.3314, 0, 0.4267], ["Au", "4i", 0.331, 0, 0.904]], "relaxed_in": "r²SCAN", "starting_structure": "a calculated one from the Alexandria database"}, "values": {"mean_charges_e": {"Ta": 1.29, "Ni": -0.5, "Au": -0.79}, "mean_basin_volumes_Å3": {"Ta": 13.7, "Ni": 12.8, "Au": 18.6}}, "ground_state": {"method": "r²SCAN", "program": "our DFT code", "energy_above_hull_meV_per_atom": 34, "magnetic_order": "none"}, "run_times": {"this_property": ["Our DFT code, r²SCAN single point with Bader charges (6 atoms, 972 k-points): 38 s on 4 vCPUs (AMD EPYC)."]}}